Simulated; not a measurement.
{"formula": "Fe4ZnAl5", "space_group": "Pmmm", "property": "magnetic ground state among collinear orders", "method": {"name": "r²SCAN", "program": "dft", "known_error": "On metals of V to Ni other than oxides and halides in our tests, it told rightly whether a magnet has a net moment or is an antiferromagnet in 82 of 96, made strong magnets' net moments 14% too large on average, and gave moments to 13 of 22 that have no magnetic order. Its competing phases and elements may have used any of our builds. Put on one zero, their energies agreed within 0.13 meV per atom in nine of ten, but about one magnetic run in fifty ended in another state."}, "notes": ["The moments are spins alone, and a site's is that within a sphere whose radius is about 0.4 of its atom's shortest bond.", "A label such as Fe1 counts that element's sites, in the structure's order.", "r²SCAN puts the magnetic metals Cr, Fe and Co too low in energy beside many of their compounds, so one that has been made can seem unstable, most of all where that element is among its competing phases.", "Plain r²SCAN's moments in the antiferromagnetic metals that we tested were about right where the measured ones are large, but 1 to 2 μB too high where those are about 2 μB or less. Plain r²SCAN also gives moments, small or large, to many metals that have no magnetic order."], "caution": "Some of these results are doubtful; see the notes after them.", "structure": {"cell": {"a": 2.79, "b": 3.366, "c": 13.772}, "sites": [["Fe", "2q", 0, 0, 0.2012], ["Fe", "2q", 0, 0, 0.401], ["Zn", "1a", 0, 0, 0], ["Al", "1h", 0.5, 0.5, 0.5], ["Al", "2t", 0.5, 0.5, 0.1092], ["Al", "2t", 0.5, 0.5, 0.3017]], "relaxed_in": "r²SCAN", "starting_structure": "a calculated one from the Alexandria database"}, "values": {"magnetic_order": "antiferromagnetic", "kind_of_order_is_decided_in_this_method": true, "net_moment_μB_per_formula_unit": 0.0, "site_moments_μB": {"Fe1": [2.03, -2.03], "Fe2": [2.24, -2.24], "Zn": [0.06, -0.06]}, "list_of_orders": [{"order": "spins opposed in none of the Fe2–Fe2 pairs at 2.73 Å, all of the Fe1–Fe2 pairs at 2.75 Å and none of the Fe1–Fe1 pairs at 5.54 Å", "energy_meV_per_magnetic_atom": -24}, {"order": "spins opposed in none of the Fe2–Fe2 pairs at 2.73 Å, all of the Fe1–Fe2 pairs at 2.75 Å and all of the Fe1–Fe1 pairs at 5.54 Å", "energy_meV_per_magnetic_atom": -18.1}, {"order": "parallel spins", "energy_meV_per_magnetic_atom": 0}, {"order": "spins opposed in all of the Fe2–Fe2 pairs at 2.73 Å, none of the Fe1–Fe2 pairs at 2.75 Å and all of the Fe1–Fe1 pairs at 5.54 Å", "energy_meV_per_magnetic_atom": 4.0}, {"order": "the ground state's order (spins opposed in all of the Fe2–Fe2 pairs at 2.73 Å, all of the Fe1–Fe2 pairs at 2.75 Å and none of the Fe1–Fe1 pairs at 5.54 Å)", "energy_meV_per_magnetic_atom": 12.2}]}, "ground_state": {"method": "r²SCAN", "program": "dft", "energy_above_hull_meV_per_atom": 68}, "notes_on_the_results": {"notes": ["By their coarse meshes of k-points, the list's energies can be several meV off.", "The crystal's relaxation began in space group P4/mmm with 10 atoms in the primitive cell, and didn't keep that symmetry.", "Spins are opposed in all of the Fe2–Fe2 pairs at 2.73 Å and in all of the Fe1–Fe2 pairs at 2.75 Å.", "This is the lowest state found from 45 collinear starts. The list's distances and energies, per Fe, are from rougher runs with fewer k-points, on one structure from earlier in the search, far from the final one. With the two compared states relaxed and with the full k-points, this state lies 80 meV per Fe below parallel spins. The order that is lowest in the list ends 24 meV per Fe above this one. The list leaves out further states, from +26 up.", "This order ends lower than in the list, after a relaxation that strains the crystal by up to 10.3%.", "A start with parallel spins that is relaxed from this order's structure ends 16.7 meV per Fe above it. So the larger difference holds a change of structure, and isn't only a coupling of the spins."]}}